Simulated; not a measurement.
{"formula": "Ag2Sn3Te4", "space_group": "C2/m", "property": "band gap under pressure", "method": {"name": "r²SCAN+rVV10, from cells of slightly less and more volume with the shape and atoms relaxed, at 0 K", "program": "dft", "known_error": "In our tests of r²SCAN on nine mostly stiff crystals without moments, the gap's dE/d ln V was on average 1.0 eV from the measured one and its dE/dP 7 meV per GPa, though a soft crystal's error per GPa can be many times that."}, "notes": ["The slopes leave out spin–orbit coupling, which can change them.", "The remaining notes are on the crystal's structure and ground state.", "r²SCAN+rVV10 puts Cu's and Ag's filled d levels too high, so such a compound's gap is typically 0.6 to 1.1 eV too narrow, and can close."], "structure": {"cell": {"a": 14.663, "b": 4.528, "c": 9.91, "beta": 127.74}, "sites": [["Ag", "4i", 0.3107, 0, 0.6074], ["Sn", "2a", 0, 0, 0], ["Sn", "4i", 0.3753, 0, 0.2546], ["Te", "4i", 0.0629, 0, 0.3665], ["Te", "4i", 0.3181, 0, 0.9083]], "relaxed_in": "r²SCAN+rVV10", "starting_structure": "a calculated one from the Alexandria database"}, "values": {"gap_slope_with_pressure_meV_per_GPa": -104, "gap_slope_with_log_volume_eV": 3.71, "least_direct_gap_slope_with_log_volume_eV": 4.26, "hydrostatic_bulk_modulus_GPa": 35.7}, "ground_state": {"method": "r²SCAN+rVV10", "program": "dft", "energy_above_hull_meV_per_atom": 41, "band_gap_eV": 0.24, "band_gap_with_spin_orbit_eV": 0.18, "magnetic_order": "none"}, "notes_on_the_results": {"notes": ["With 1% less and more volume (steps of 0.01 in ln V), and the shape and atoms relaxed, the pressure changes by +0.37 and −0.34 GPa, which is a bulk modulus of 35.7 GPa. Each 1% of volume changes a by 0.25%, b by 0.27% and c by 0.49%, and the angles too.", "The r²SCAN+rVV10 gap changes by −37 meV when squeezed and by +37 meV when stretched, so dE/d ln V is 3.71 eV and dE/dP is −104.0 meV per GPa.", "The least direct gap changes by −43 meV when squeezed and by +42 meV when stretched, so its dE/d ln V is 4.26 eV and its dE/dP is −119.4 meV per GPa."]}, "run_times": {"this_property": ["r²SCAN+rVV10 relaxation in a fixed cell, 9 runs (9 atoms, 160 k-points): from 6 s (1 step) to 24 s (5 steps) on 16 vCPUs, summing to 2.3 min.", "r²SCAN+rVV10 single point with band energies, 3 runs (9 atoms, 108 k-points, bands at 156 k-points): 14 to 20 s each on 16 vCPUs (Intel Xeon), summing to 52 s.", "Together these used 51 vCPU-minutes."]}}